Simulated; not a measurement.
{"formula": "ZrTi2S", "space_group": "Pnma", "property": "optical response and colour of a metal", "method": {"name": "r²SCAN", "program": "dft", "known_error": "In our tests on 21 metals, its reflectance near 633 nm missed the measured one by 4 percentage points in the median, but by 19 to 28 in copper, TiN and AuAl₂, and in an earlier test by 38 in VN."}, "notes": ["The spectrum is that of independent particles, without local fields or spin–orbit coupling. The free electrons' damping isn't calculated, but taken as 0.1 eV. The transitions between bands are smeared by 0.1 eV, and their lifetimes, which would smooth peaks and dips, are left out.", "A reflectance is a flat surface's at normal incidence, and the colour is that of its mirror reflection in daylight. They and ε are means over polarisations. The film is free-standing and has that mean ε, and the sunlight is AM1.5G. The sphere is far smaller than the wavelength, and a value for a range is a mean over photon energy.", "The lowest plasmon is taken as the first energy at which ε₁ rises through zero with an ε₂ under 2, or under 5 if that zero is sharp. The strongest peak of energy loss can lie far higher. Over 8 eV ε₁ often grazes zero, so the plasmon can be many eV wide, and another zero could have counted. Its energy hasn't been tested against measurement."], "caution": "The crystal's structure or ground state is in some doubt; see the notes after the results.", "values": {"unscreened_plasma_energy_of_free_electrons_eV": 2.18, "polarisation_of_plasmon_and_onset": "none, as they are those of the mean ε", "lowest_plasmon_eV": 19.8, "interband_onset_eV": null, "reflectance_percent": {"450 nm": 54, "550 nm": 54, "633 nm": 55, "650 nm": 55}, "permittivity_at_633_nm": {"ε1": 4.3, "ε2": 26}, "interband_ε2": {"0.5 eV": 75, "0.75 eV": 55, "1 eV": 35, "1.25 eV": 32, "1.5 eV": 27, "2 eV": 25, "3 eV": 17, "5 eV": 7.4}, "colour_CIELAB": {"L*": 79, "a*": 1, "b*": 0, "C*": 1}, "sunlight_absorbed_by_an_opaque_piece_percent": 43, "daylight_through_a_10_nm_film_percent": 19, "width_of_hyperbolic_range_eV": 0.0, "absorption_of_a_small_sphere_in_water_um2_per_um3": {"400 to 700 nm": 12, "700 to 1350 nm": 4.7}, "mean_interband_ε2_from_800_to_2500_nm": 42}, "structure": {"cell": {"a": 6.543, "b": 7.675, "c": 5.222}, "sites": [["Zr", "4c", 0.021, 0.25, 0.1145], ["Ti", "8d", 0.1843, 0.047, 0.6254], ["S", "4c", 0.3886, 0.25, 0.9005]], "relaxed_in": "r²SCAN", "starting_structure": "a calculated one from the Open Quantum Materials Database"}, "ground_state": {"method": "r²SCAN", "program": "dft", "energy_above_hull_meV_per_atom": 24, "magnetic_order": "none"}, "notes_on_the_results": {"notes": ["The mean ε₁ first rises through zero at 0.25 eV, but with an ε₂ of 130 that is too damped to count as a plasmon. The lowest zero that is sharp, or has little loss, is the plasmon at 19.80 eV. By axis, the lowest plasmons are: none under 8 eV (a zero at 0.25 eV is too damped) along a, none under 8 eV (a zero at 0.24 eV is too damped) along b and 7.16 eV (a zero at 0.26 eV is too damped) along c.", "The mean ε₂ of the transitions between bands is already over 1 at 0.3 eV, the lowest energy that is looked at, so no onset is given. A clear window, in which it stays under 1 just above the plasmon, is looked for only where the plasmon lies under 5 eV.", "The absorption of a small sphere of it in water has no strong, clear peak between 0.5 and 5 eV, but rises to 70 μm² per μm³ by 5 eV. The sphere's plasmon needs ε₁ near −3.5 and a small ε₂.", "From 0.67 eV to 1.40 eV, ε₁ is negative for one polarisation and positive for another, and that is the widest of several such stretches. But to count as hyperbolic it has to be larger in size than ε₂ in both, and no such range is 0.05 eV wide. Within that stretch it comes nearest at 0.95 eV, where ε is 2.6 + 34i along a, 5.4 + 38i along b and −5.5 + 40i along c.", "The remaining notes are on the crystal's structure and ground state.", "The crystal lies 24 meV per atom above another structure of this formula, one from Alexandria in space group Cmcm."]}, "run_times": {"this_property": ["r²SCAN single point with independent-particle optics (16 atoms, 240 k-points, 120-point k-mesh for the optics, 225 bands, k·p interpolation between the k-points): 3.5 min on 4 vCPUs (Intel Xeon)."]}}